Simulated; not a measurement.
{"formula": "La5Co3", "space_group": "P-1", "property": "Bader charges", "method": {"name": "r²SCAN, with Bader's analysis of the density", "program": "our DFT code", "known_error": "In our tests on over 100 crystals, our DFT code's and VASP's mean charges of an element differed by 0.01 e in the median, and by about 0.3 e at most, in perchlorates, where our DFT code's match a calculation with all the electrons."}, "notes": ["Sites are numbered by element in the order of the structure's list, and are given only where an element's atoms differ by 0.05 e or more.", "A Bader charge is not an oxidation state: in a salt it's usually smaller, and in an alloy it also counts how the atoms share the space.", "Our own script averages the atoms' charges, and gives any maximum of the density on a bond between two like atoms of a non-metal or metalloid to those atoms.", "Electrons between the atoms, as in an electride, count as an atom's unless the density has a maximum there.", "The remaining notes are on the crystal's structure and ground state.", "r²SCAN puts the magnetic metals Cr, Fe and Co too low in energy beside many of their compounds, so one that has been made can seem unstable, most of all where that element is among its competing phases.", "r²SCAN can give a metal moments that are too large, or that the real one lacks, and can choose the wrong order."], "structure": {"cell": {"a": 6.61, "b": 7.228, "c": 9.457, "alpha": 85.9, "beta": 76.85, "gamma": 75.25}, "sites": [["La", "2i", 0.0188, 0.2973, 0.3318], ["La", "2i", 0.1212, 0.7953, 0.2526], ["La", "2i", 0.276, 0.4461, 0.9471], ["La", "2i", 0.3901, 0.9011, 0.8247], ["La", "2i", 0.4795, 0.2515, 0.5325], ["Co", "2i", 0.0344, 0.1391, 0.0247], ["Co", "2i", 0.1899, 0.9857, 0.5252], ["Co", "2i", 0.4121, 0.4545, 0.2405]], "relaxed_in": "r²SCAN", "starting_structure": "a calculated one from the Alexandria database"}, "values": {"mean_charges_e": {"La": 0.85, "Co": -1.42}, "charges_of_unlike_sites_e": {"La1": 0.94, "La2": 0.92, "La3": 0.79, "La4": 0.89, "La5": 0.73, "Co1": -1.34, "Co2": -1.35, "Co3": -1.58}, "mean_basin_volumes_Å3": {"La": 27.8, "Co": 24.5}}, "ground_state": {"method": "r²SCAN", "program": "our DFT code", "energy_above_hull_meV_per_atom": 95, "magnetic_order": "antiferromagnetic"}, "run_times": {"this_property": ["Our DFT code, r²SCAN single point with Bader charges (32 atoms, 120 k-points, spin-polarised): 6.4 min on 16 vCPUs (AMD EPYC)."]}}